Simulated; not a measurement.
{"material": "Ta₂Ni on AlGaAs₂(001)", "family": "metallic compounds on III–V and II–VI semiconductors", "design": {"semiconductor": "AlGaAs2", "face": "(001)", "contact": "Ta2Ni"}, "name": "Ta₂Ni on AlGaAs₂(001)", "semiconductor": "AlGaAs2", "semiconductor_face": "(001)", "contact": "Ta2Ni", "contact_structure": "relaxed from COD 1524530", "contact_space_group": "I4/mcm", "spin": "none, so any magnetic order is left out", "terminating_element": null, "segregated_element": null, "method": "Periodic cells of alternating semiconductor and contact, each with two interfaces and its own orientation of the contact, which takes the strain. The learned potential PET-MAD chose each cell's endings and arrangement. Our DFT code then relaxed all but the semiconductor's middle in r²SCAN (PAW, 480 eV). A barrier joins r²SCAN's Fermi level to the bulk's HSE06 band edges through the electrostatic potential in that middle, with spin–orbit coupling in the valence edge. It and the interface energy are means of the cell's two interfaces. The interface energy is against the bulk semiconductor and the strained contact, whose strain energy is the learned potential's, at the chemical potentials given, which are in the middle of any range that is left free, and against the pure element for any added atoms. That with no reservoir has each cell at the potentials that favour it least, of those that the two crystals allow with the difference between the two mixed elements held as given. A relaxation has settled once its forces are under 0.12 eV/Å and the next step promises under 0.03 eV, or once they are under 0.35 eV/Å and two steps have gained under 0.03 eV.", "check_against_measurements": {"summary": "This method failed its comparison with measurements on such contacts. Against 47 published barriers of cleanly laid contacts on III–V crystals, nearly all pure metals and two on an antimony-covered face, it was 0.30 eV off (root mean square), and 0.19 eV too low on average. The difference between two contacts on one crystal was 0.22 eV off, which is worse than the 0.17 eV of predicting none, though the difference between two semiconductors under one metal did beat that. These compounds, the ordered alloys and interface energies are unchecked. So these values are this method's, and aren't known to be a real contact's.", "properties": {}}, "notes": ["arsenic's chemical potential is against its layers as r²SCAN relaxed them, which lie much further apart than in grey arsenic", "every interface is clean and at 0 K; the search lets the outer 3 to 4 Å of each crystal mix, which for a reactive metal can take up most or all of the contact, as that may be only 11 Å thick", "the search is short and can miss the lowest arrangement, and the barriers have no image lowering or band bending", "the k-mesh is shifted to leave out the zone's centre, so states at a band's very edge aren't sampled; a negative barrier means that the Fermi level lies in the band, and its size is rough", "VASP supplied the band edges' small steps from the k-mesh to the true extrema, and the spin–orbit shift", "the two mixed elements' chemical potentials differ as the energies of formation of AlAs and GaAs do, or as nearly as the contact allows", "AlGaAs₂ is an ordered crystal, which stands for the alloy with equal parts", "a parent compound's calculated gap is 0.2 to 0.4 eV too narrow, so this crystal's is probably narrower than the real alloy's"], "caution": "Some of these results are doubtful; see the notes after them.", "electron_barrier_eV": 0.95, "hole_barrier_eV": 0.79, "hse06_band_gap_eV": 1.74, "interface_energy_J_per_m2": 0.8, "interface_energy_with_no_reservoir_J_per_m2": 1.09, "values_are": "means over the cells", "cells_without_a_result": 0, "barrier_standard_error_eV": 0.1, "barrier_standard_error_is": "from the 0.14 eV by which such a contact's cells usually scatter", "chemical_potentials_against_the_elements_eV": {"Al": -0.79, "Ga": -0.45, "As": -0.45, "Ta": -0.19, "Ni": -0.38}, "cells": [{"contact_face": "(001)", "contact_strains_percent": [2.6, 2.6], "area_angstrom2": 80.6, "formula": "Al21As45Ga20Ni24Ta40", "electron_barrier_eV": 0.87, "hole_barrier_eV": 0.87, "interface_energy_J_per_m2": 0.63, "k_mesh": [4, 4, 1], "largest_force_eV_per_angstrom": 0.092, "relaxation_settled": true, "thickest_mixed_layer_angstrom": 0.7, "contact_atoms": 64, "contact_atoms_over_3.6_angstrom_from_the_semiconductors": 39, "structure_from_the_learned_potential": {"lattice_angstrom": [[4.015, 8.029, 0.0], [-8.029, 4.015, 0.0], [5.561, 2.057, 36.073]], "species": ["Ni", "Ni", "Ni", "Ni", "Ta", "Ta", "Ta", "Ta", "Ta", "Ta", "Ta", "Ta", "Ni", "Ni", "Ni", "As", "As", "As", "As", "As", "Ni", "Al", "Al", "Al", "Al", "Al", "As", "As", "As", "As", "As", "Ga", "Ga", "Ga", "Ga", "Ga", "As", "As", "As", "As", "As", "Al", "Al", "Al", "Al", "Al", "As", "As", "As", "As", "As", "Ga", "Ga", "Ga", "Ga", "Ga", "As", "As", "As", "As", "As", "Al", "Al", "Al", "Al", "Al", "As", "As", "As", "As", "As", "Ga", "Ga", "Ga", "Ga", "Ga", "As", "As", "As", "As", "As", "Al", "Al", "Al", "Al", "Al", "As", "As", "As", "As", "As", "Ga", "Ga", "Ga", "Ga", "Al", "Ga", "As", "As", "As", "As", "As", "Ni", "Ni", "Ni", "Ni", "Ta", "Ta", "Ta", "Ta", "Ta", "Ta", "Ta", "Ta", "Ni", "Ni", "Ni", "Ni", "Ta", "Ta", "Ta", "Ta", "Ta", "Ta", "Ta", "Ta", "Ni", "Ni", "Ni", "Ni", "Ta", "Ta", "Ta", "Ta", "Ta", "Ta", "Ta", "Ta", "Ni", "Ni", "Ni", "Ni", "Ta", "Ta", "Ta", "Ta", "Ta", "Ta", "Ta", "Ta"], "cartesian_positions_angstrom": [[2.384, 5.974, -14.393], [-3.632, 3.95, -14.386], [0.376, 1.949, -14.337], [-1.647, 7.988, -14.307], [-1.968, 5.602, -13.322], [-5.235, 5.727, -13.304], [-3.876, 11.616, -13.282], [0.71, 7.618, -13.278], [0.618, 4.326, -13.273], [-4.015, 8.333, -13.27], [-1.281, 10.374, -13.263], [-1.999, 2.229, -13.254], [2.253, 5.967, -11.984], [-3.641, 4.064, -11.966], [0.49, 1.937, -11.88], [-1.582, 8.023, -11.793], [2.475, 8.26, -11.343], [-5.97, 4.046, -11.267], [-1.311, 3.956, -11.264], [-5.721, 7.73, -11.253], [-0.242, 6.078, -11.183], [-3.424, 6.258, -10.994], [-2.021, 9.925, -10.041], [-2.029, 2.086, -9.824], [1.899, 6.071, -9.717], [-6.186, 5.93, -9.582], [-0.256, 6.062, -8.661], [-3.974, 6.035, -8.564], [-3.992, 10.016, -8.536], [-0.068, 10.01, -8.556], [-0.138, 2.013, -8.293], [0.002, 7.977, -7.144], [-3.971, 4.006, -7.14], [-3.994, 8.028, -7.092], [0.001, 4.146, -7.098], [-4.001, 11.984, -7.006], [-5.97, 4.016, -5.678], [2.017, 4.029, -5.686], [1.984, 8.009, -5.667], [-2.003, 4.026, -5.671], [-1.988, 8.025, -5.678], [-2.007, 10.037, -4.256], [-6.022, 6.022, -4.256], [2.007, 6.022, -4.256], [-2.007, 2.007, -4.256], [-2.007, 6.022, -4.256], [0.0, 10.037, -2.844], [-4.015, 6.022, -2.844], [-4.015, 10.037, -2.844], [0.0, 2.007, -2.844], [0.0, 6.022, -2.844], [-4.015, 4.015, -1.422], [-4.015, 8.029, -1.422], [0.0, 0.0, -1.422], [0.0, 4.015, -1.422], [0.0, 8.029, -1.422], [-6.022, 4.015, 0.0], [2.007, 4.015, 0.0], [2.007, 8.029, 0.0], [-2.007, 4.015, 0.0], [-2.007, 8.029, 0.0], [-2.007, 10.037, 1.411], [-6.022, 6.022, 1.411], [2.007, 6.022, 1.411], [-2.007, 2.007, 1.411], [-2.007, 6.022, 1.411], [0.0, 10.037, 2.822], [-4.015, 6.022, 2.822], [-4.015, 10.037, 2.822], [0.0, 2.007, 2.822], [0.0, 6.022, 2.822], [-4.015, 4.015, 4.245], [-4.015, 8.029, 4.245], [0.0, 0.0, 4.245], [0.0, 4.015, 4.245], [0.0, 8.029, 4.245], [-5.997, 3.969, 5.698], [2.031, 4.038, 5.657], [2.002, 7.973, 5.676], [-2.044, 4.039, 5.68], [-2.012, 8.035, 5.69], [-2.128, 1.984, 6.995], [-5.9, 6.032, 6.997], [-1.945, 6.045, 7.123], [1.967, 5.986, 7.156], [-2.034, 10.004, 7.169], [-0.005, 2.06, 8.159], [0.013, 6.225, 8.568], [-3.973, 6.242, 8.563], [-0.033, 9.867, 8.597], [-4.037, 9.99, 8.64], [0.048, 4.015, 9.494], [-4.03, 4.047, 9.542], [-0.131, 0.182, 9.572], [-3.711, 9.603, 11.13], [-3.899, 6.547, 11.143], [-0.3, 9.559, 11.174], [-1.764, 3.786, 11.315], [1.762, 3.661, 11.351], [2.103, 8.388, 11.365], [-6.43, 4.14, 11.396], [-0.545, 6.359, 11.494], [-4.077, 4.05, 11.905], [-2.08, 8.019, 12.023], [-0.068, 1.97, 12.042], [1.877, 6.035, 12.072], [-1.781, 10.344, 13.355], [-2.424, 2.294, 13.38], [-2.42, 5.681, 13.398], [-4.447, 8.354, 13.401], [-5.746, 5.77, 13.397], [0.185, 4.384, 13.42], [3.639, 7.629, 13.42], [0.295, 7.772, 13.497], [-4.106, 4.01, 14.441], [-0.077, 2.002, 14.489], [-2.088, 8.028, 14.5], [1.914, 6.022, 14.519], [-3.841, 6.401, 15.728], [2.201, 8.414, 15.742], [-6.459, 4.274, 15.711], [-0.464, 6.276, 15.752], [-0.342, 9.685, 15.732], [1.657, 3.651, 15.731], [-1.73, 3.75, 15.719], [-3.716, 9.773, 15.726], [-0.078, 2.012, 16.904], [-2.09, 8.034, 16.915], [-4.097, 4.021, 16.89], [1.927, 6.025, 16.913], [0.182, 4.387, 18.108], [-1.826, 10.412, 18.097], [-2.456, 2.28, 18.098], [-4.465, 8.288, 18.104], [3.67, 7.665, 18.102], [-2.355, 5.656, 18.104], [-5.737, 5.753, 18.101], [0.288, 7.772, 18.107], [-4.096, 4.017, 19.289], [1.928, 6.022, 19.296], [-0.082, 2.013, 19.314], [-2.089, 8.031, 19.314], [-3.829, 6.386, 20.478], [2.17, 8.424, 20.468], [-6.486, 4.265, 20.467], [-0.437, 6.289, 20.482], [-0.354, 9.682, 20.478], [1.666, 3.637, 20.488], [-1.708, 3.759, 20.479], [-3.733, 9.761, 20.479]]}, "structure_relaxed_in_r2scan": {"lattice_angstrom": [[4.015, 8.029, 0.0], [-8.029, 4.015, 0.0], [5.576, 2.056, 36.068]], "species": ["Ni", "Ni", "Ni", "Ni", "Ta", "Ta", "Ta", "Ta", "Ta", "Ta", "Ta", "Ta", "Ni", "Ni", "Ni", "As", "As", "As", "As", "As", "Ni", "Al", "Al", "Al", "Al", "Al", "As", "As", "As", "As", "As", "Ga", "Ga", "Ga", "Ga", "Ga", "As", "As", "As", "As", "As", "Al", "Al", "Al", "Al", "Al", "As", "As", "As", "As", "As", "Ga", "Ga", "Ga", "Ga", "Ga", "As", "As", "As", "As", "As", "Al", "Al", "Al", "Al", "Al", "As", "As", "As", "As", "As", "Ga", "Ga", "Ga", "Ga", "Ga", "As", "As", "As", "As", "As", "Al", "Al", "Al", "Al", "Al", "As", "As", "As", "As", "As", "Ga", "Ga", "Ga", "Ga", "Al", "Ga", "As", "As", "As", "As", "As", "Ni", "Ni", "Ni", "Ni", "Ta", "Ta", "Ta", "Ta", "Ta", "Ta", "Ta", "Ta", "Ni", "Ni", "Ni", "Ni", "Ta", "Ta", "Ta", "Ta", "Ta", "Ta", "Ta", "Ta", "Ni", "Ni", "Ni", "Ni", "Ta", "Ta", "Ta", "Ta", "Ta", "Ta", "Ta", "Ta", "Ni", "Ni", "Ni", "Ni", "Ta", "Ta", "Ta", "Ta", "Ta", "Ta", "Ta", "Ta"], "cartesian_positions_angstrom": [[2.372, 5.969, -14.401], [-3.637, 3.951, -14.389], [0.364, 1.962, -14.384], [-1.666, 7.989, -14.347], [-1.926, 5.591, -13.332], [-5.265, 5.71, -13.268], [-3.941, 11.672, -13.283], [0.717, 7.638, -13.32], [0.628, 4.297, -13.253], [-4.042, 8.293, -13.274], [-1.342, 10.41, -13.273], [-1.977, 2.244, -13.254], [2.225, 5.985, -11.988], [-3.671, 4.058, -11.968], [0.493, 1.967, -11.914], [-1.603, 8.047, -11.826], [2.411, 8.243, -11.313], [-6.004, 4.022, -11.259], [-1.325, 3.955, -11.257], [-5.677, 7.784, -11.234], [-0.323, 6.094, -11.158], [-3.344, 6.238, -10.969], [-1.995, 9.93, -10.026], [-2.007, 2.085, -9.819], [1.935, 6.091, -9.703], [-6.213, 5.96, -9.643], [-0.225, 6.059, -8.642], [-4.017, 6.024, -8.568], [-3.966, 10.007, -8.515], [-0.047, 10.003, -8.541], [-0.13, 2.016, -8.28], [0.004, 7.973, -7.138], [-3.98, 4.004, -7.142], [-4.004, 8.011, -7.09], [-0.0, 4.145, -7.088], [-3.994, 11.985, -7.001], [-5.968, 4.016, -5.669], [2.013, 4.027, -5.672], [1.986, 8.009, -5.661], [-2.01, 4.026, -5.667], [-1.992, 8.024, -5.675], [-2.007, 10.037, -4.256], [-6.022, 6.022, -4.256], [2.007, 6.022, -4.256], [-2.007, 2.007, -4.256], [-2.007, 6.022, -4.256], [0.0, 10.037, -2.844], [-4.015, 6.022, -2.844], [-4.015, 10.037, -2.844], [0.0, 2.007, -2.844], [0.0, 6.022, -2.844], [-4.015, 4.015, -1.422], [-4.015, 8.029, -1.422], [0.0, 0.0, -1.422], [0.0, 4.015, -1.422], [0.0, 8.029, -1.422], [-6.022, 4.015, 0.0], [2.007, 4.015, 0.0], [2.007, 8.029, 0.0], [-2.007, 4.015, 0.0], [-2.007, 8.029, 0.0], [-2.007, 10.037, 1.411], [-6.022, 6.022, 1.411], [2.007, 6.022, 1.411], [-2.007, 2.007, 1.411], [-2.007, 6.022, 1.411], [0.0, 10.037, 2.822], [-4.015, 6.022, 2.822], [-4.015, 10.037, 2.822], [0.0, 2.007, 2.822], [0.0, 6.022, 2.822], [-4.015, 4.015, 4.245], [-4.015, 8.029, 4.245], [0.0, 0.0, 4.245], [0.0, 4.015, 4.245], [0.0, 8.029, 4.245], [-6.002, 3.974, 5.687], [2.031, 4.039, 5.645], [2.011, 7.988, 5.66], [-2.041, 4.043, 5.666], [-2.015, 8.051, 5.679], [-2.118, 1.994, 7.003], [-5.899, 6.035, 7.003], [-1.936, 6.046, 7.106], [1.981, 5.998, 7.131], [-2.039, 10.02, 7.179], [0.004, 2.097, 8.173], [0.029, 6.267, 8.511], [-3.963, 6.262, 8.551], [-0.028, 9.89, 8.601], [-4.044, 10.009, 8.64], [0.058, 4.085, 9.506], [-4.042, 4.072, 9.537], [-0.108, 0.201, 9.576], [-3.719, 9.559, 11.13], [-3.895, 6.551, 11.124], [-0.319, 9.516, 11.154], [-1.769, 3.777, 11.327], [1.792, 3.661, 11.338], [2.109, 8.338, 11.348], [-6.408, 4.143, 11.386], [-0.568, 6.289, 11.508], [-4.072, 4.055, 11.91], [-2.083, 8.001, 12.028], [-0.08, 1.952, 12.097], [1.888, 6.017, 12.083], [-1.784, 10.35, 13.333], [-2.423, 2.288, 13.38], [-2.436, 5.671, 13.401], [-4.455, 8.332, 13.405], [-5.762, 5.754, 13.388], [0.204, 4.347, 13.406], [3.638, 7.63, 13.418], [0.302, 7.748, 13.477], [-4.118, 3.993, 14.454], [-0.086, 1.995, 14.536], [-2.09, 8.023, 14.512], [1.912, 6.008, 14.535], [-3.829, 6.377, 15.732], [2.2, 8.398, 15.739], [-6.462, 4.296, 15.723], [-0.455, 6.286, 15.761], [-0.372, 9.682, 15.726], [1.649, 3.64, 15.74], [-1.741, 3.733, 15.728], [-3.727, 9.764, 15.729], [-0.088, 2.007, 16.926], [-2.092, 8.03, 16.9], [-4.099, 4.013, 16.882], [1.927, 6.021, 16.913], [0.189, 4.381, 18.109], [-1.816, 10.406, 18.09], [-2.465, 2.276, 18.101], [-4.467, 8.296, 18.09], [3.66, 7.665, 18.102], [-2.367, 5.653, 18.096], [-5.739, 5.751, 18.096], [0.283, 7.758, 18.107], [-4.1, 4.014, 19.286], [1.926, 6.026, 19.299], [-0.085, 2.014, 19.321], [-2.086, 8.03, 19.291], [-3.818, 6.392, 20.47], [2.184, 8.388, 20.464], [-6.478, 4.275, 20.462], [-0.448, 6.308, 20.488], [-0.365, 9.669, 20.475], [1.653, 3.66, 20.49], [-1.731, 3.754, 20.474], [-3.724, 9.744, 20.455]]}}, {"contact_face": "(101)", "contact_strains_percent": [2.2, -2.7], "area_angstrom2": 96.7, "formula": "Al25As56Ga24Ni32Ta64", "electron_barrier_eV": 1.03, "hole_barrier_eV": 0.7, "interface_energy_J_per_m2": 0.96, "rough_electron_barriers_at_the_semiconductors_upper_and_lower_faces_from_the_field_in_its_middle_eV": [0.93, 1.14], "k_mesh": [4, 2, 1], "largest_force_eV_per_angstrom": 0.106, "relaxation_settled": true, "thickest_mixed_layer_angstrom": 0.0, "contact_atoms": 96, "contact_atoms_over_3.6_angstrom_from_the_semiconductors": 64, "structure_from_the_learned_potential": {"lattice_angstrom": [[8.029, 0.0, 0.0], [0.0, 12.044, 0.0], [-3.894, -0.678, 39.317]], "species": ["Ta", "Ta", "Ta", "Ta", "Ni", "Ni", "Ni", "Ni", "Ta", "Ta", "Ta", "Ta", "Ta", "Ta", "Ta", "Ta", "Ni", "Ni", "Ni", "Ni", "Ta", "Ta", "Ta", "Ta", "As", "As", "As", "As", "As", "As", "As", "Al", "Al", "Al", "Al", "Al", "Al", "Al", "As", "As", "As", "As", "As", "As", "Ga", "Ga", "Ga", "Ga", "Ga", "Ga", "As", "As", "As", "As", "As", "As", "Al", "Al", "Al", "Al", "Al", "Al", "As", "As", "As", "As", "As", "As", "Ga", "Ga", "Ga", "Ga", "Ga", "Ga", "As", "As", "As", "As", "As", "As", "Al", "Al", "Al", "Al", "Al", "Al", "As", "As", "As", "As", "As", "As", "Ga", "Ga", "Ga", "Ga", "Ga", "Ga", "As", "As", "As", "As", "As", "As", "Al", "Al", "Al", "Al", "Al", "Al", "As", "As", "As", "As", "As", "As", "Ga", "Ga", "Ga", "Ga", "Ga", "Ga", "As", "As", "As", "As", "As", "As", "As", "Ta", "Ta", "Ta", "Ta", "Ni", "Ni", "Ni", "Ni", "Ta", "Ta", "Ta", "Ta", "Ta", "Ta", "Ta", "Ta", "Ni", "Ni", "Ni", "Ni", "Ta", "Ta", "Ta", "Ta", "Ta", "Ta", "Ta", "Ta", "Ni", "Ni", "Ni", "Ni", "Ta", "Ta", "Ta", "Ta", "Ta", "Ta", "Ta", "Ta", "Ni", "Ni", "Ni", "Ni", "Ta", "Ta", "Ta", "Ta", "Ta", "Ta", "Ta", "Ta", "Ni", "Ni", "Ni", "Ni", "Ta", "Ta", "Ta", "Ta", "Ta", "Ta", "Ta", "Ta", "Ni", "Ni", "Ni", "Ni", "Ta", "Ta", "Ta", "Ta"], "cartesian_positions_angstrom": [[4.815, 6.172, -15.196], [0.832, 9.176, -15.157], [0.826, 3.171, -15.164], [4.844, 0.151, -15.134], [6.414, 2.175, -14.852], [2.421, 11.233, -14.832], [6.43, 8.206, -14.814], [2.385, 5.19, -14.806], [7.99, 6.17, -14.647], [3.92, 3.142, -14.641], [7.957, 0.112, -14.623], [3.938, 9.175, -14.62], [6.32, 4.233, -13.43], [2.35, 1.229, -13.325], [2.407, 7.206, -13.266], [6.372, 10.222, -13.233], [8.02, 2.146, -12.949], [3.955, 5.239, -12.873], [7.994, 8.226, -12.807], [4.015, 11.288, -12.797], [5.58, 7.185, -12.633], [1.589, 10.262, -12.609], [5.632, 1.245, -12.531], [1.555, 4.141, -12.475], [7.847, 6.015, -12.036], [4.015, 9.094, -11.977], [3.935, 3.112, -11.956], [7.881, 12.042, -11.933], [7.119, 3.355, -11.153], [2.747, 0.07, -10.974], [1.417, 8.2, -10.912], [6.877, 8.934, -10.716], [5.33, 11.192, -10.631], [2.052, 5.748, -10.181], [1.89, 2.428, -10.132], [6.078, 6.358, -9.923], [5.943, 1.686, -9.705], [1.97, 10.202, -9.553], [4.017, 6.006, -8.629], [0.074, 5.959, -8.549], [4.15, 10.133, -8.54], [7.852, 9.996, -8.492], [3.88, 2.157, -8.496], [0.039, 1.875, -8.484], [4.102, 8.025, -7.171], [8.015, 3.957, -7.123], [0.065, 7.963, -7.102], [3.941, 0.092, -7.11], [4.019, 4.09, -7.054], [7.963, 11.998, -7.021], [5.945, 0.015, -5.651], [6.034, 4.019, -5.661], [6.067, 8.014, -5.68], [1.973, -0.023, -5.648], [1.988, 4.025, -5.665], [2.084, 8.04, -5.7], [6.022, 10.037, -4.256], [6.022, 2.007, -4.256], [6.022, 6.022, -4.256], [2.007, 10.037, -4.256], [2.007, 2.007, -4.256], [2.007, 6.022, -4.256], [0.0, 10.037, -2.844], [0.0, 2.007, -2.844], [0.0, 6.022, -2.844], [4.015, 10.037, -2.844], [4.015, 2.007, -2.844], [4.015, 6.022, -2.844], [0.0, 0.0, -1.422], [8.029, 4.015, -1.422], [8.029, 8.029, -1.422], [4.015, 12.044, -1.422], [4.015, 4.015, -1.422], [4.015, 8.029, -1.422], [6.022, 0.0, 0.0], [6.022, 4.015, 0.0], [6.022, 8.029, 0.0], [2.007, 0.0, 0.0], [2.007, 4.015, 0.0], [2.007, 8.029, 0.0], [6.022, 10.037, 1.411], [6.022, 2.007, 1.411], [6.022, 6.022, 1.411], [2.007, 10.037, 1.411], [2.007, 2.007, 1.411], [2.007, 6.022, 1.411], [0.0, 10.037, 2.822], [0.0, 2.007, 2.822], [0.0, 6.022, 2.822], [4.015, 10.037, 2.822], [4.015, 2.007, 2.822], [4.015, 6.022, 2.822], [0.0, 0.0, 4.245], [8.029, 4.015, 4.245], [8.029, 8.029, 4.245], [4.015, 12.044, 4.245], [4.015, 4.015, 4.245], [4.015, 8.029, 4.245], [6.038, -0.035, 5.674], [6.03, 4.063, 5.685], [6.019, 7.999, 5.707], [1.999, -0.012, 5.629], [1.989, 4.05, 5.699], [2.017, 7.998, 5.674], [6.028, 2.019, 6.995], [1.979, 1.988, 7.008], [1.989, 10.029, 7.02], [6.123, 9.996, 7.116], [2.007, 6.046, 7.171], [5.994, 6.027, 7.196], [4.002, 2.116, 8.351], [4.008, 10.072, 8.393], [8.009, 1.842, 8.434], [0.106, 9.802, 8.533], [3.976, 6.062, 8.669], [8.027, 6.079, 8.672], [4.031, 0.108, 9.679], [0.062, 3.893, 9.711], [7.944, 11.827, 9.88], [3.886, 8.214, 10.02], [3.911, 3.945, 10.035], [0.04, 7.828, 10.577], [6.065, 9.534, 11.116], [2.062, 0.478, 11.137], [6.129, 3.56, 11.158], [1.51, 3.775, 11.846], [5.393, 0.572, 11.892], [1.514, 9.674, 11.963], [5.362, 6.62, 12.031], [7.768, 11.536, 12.577], [3.741, 2.563, 12.61], [7.691, 5.514, 12.666], [3.75, 8.548, 12.674], [1.248, 7.508, 12.836], [1.273, 1.653, 12.939], [5.281, 10.575, 13.029], [5.271, 4.568, 13.055], [6.928, 8.506, 13.364], [2.884, 5.56, 13.381], [6.883, 2.466, 13.389], [2.905, 11.544, 13.407], [1.314, 3.605, 14.637], [1.31, 9.607, 14.656], [5.334, 0.567, 14.658], [5.34, 6.608, 14.71], [2.865, 1.543, 14.857], [2.854, 7.552, 14.873], [6.889, 10.547, 14.878], [6.887, 4.533, 14.889], [0.433, 0.552, 15.18], [0.436, 6.577, 15.207], [4.423, 3.571, 15.222], [4.445, 9.583, 15.268], [2.836, 11.517, 16.455], [6.872, 8.497, 16.464], [2.838, 5.492, 16.461], [6.863, 2.47, 16.451], [4.4, 1.523, 16.821], [0.389, 10.562, 16.824], [4.395, 7.544, 16.85], [0.388, 4.535, 16.822], [1.957, 2.471, 17.159], [5.978, 11.498, 17.173], [1.953, 8.491, 17.174], [5.976, 5.471, 17.188], [4.373, 9.601, 18.381], [0.361, 6.586, 18.376], [4.371, 3.57, 18.371], [0.362, 0.564, 18.368], [5.94, 1.523, 18.724], [1.925, 10.56, 18.73], [5.94, 7.548, 18.736], [1.923, 4.535, 18.727], [3.484, 0.557, 19.072], [7.501, 9.591, 19.078], [3.48, 6.581, 19.084], [7.5, 3.566, 19.072], [5.914, 11.515, 20.289], [1.899, 8.508, 20.296], [5.915, 5.493, 20.288], [1.898, 2.479, 20.284], [7.475, 1.512, 20.632], [3.458, 10.545, 20.643], [7.475, 7.536, 20.641], [3.461, 4.523, 20.63], [5.021, 2.468, 20.985], [1.006, 11.504, 20.99], [5.024, 8.496, 20.993], [1.008, 5.485, 20.992], [7.442, 9.606, 22.19], [3.423, 6.599, 22.184], [7.434, 3.583, 22.183], [3.426, 0.566, 22.186], [0.984, 1.504, 22.532], [5.004, 10.542, 22.541], [0.988, 7.54, 22.544], [5.002, 4.522, 22.527], [6.555, 0.562, 22.91], [2.536, 9.595, 22.935], [6.551, 6.581, 22.919], [2.538, 3.572, 22.887]]}, "structure_relaxed_in_r2scan": {"lattice_angstrom": [[8.029, 0.0, 0.0], [0.0, 12.044, 0.0], [-3.979, -0.679, 39.359]], "species": ["Ta", "Ta", "Ta", "Ta", "Ni", "Ni", "Ni", "Ni", "Ta", "Ta", "Ta", "Ta", "Ta", "Ta", "Ta", "Ta", "Ni", "Ni", "Ni", "Ni", "Ta", "Ta", "Ta", "Ta", "As", "As", "As", "As", "As", "As", "As", "Al", "Al", "Al", "Al", "Al", "Al", "Al", "As", "As", "As", "As", "As", "As", "Ga", "Ga", "Ga", "Ga", "Ga", "Ga", "As", "As", "As", "As", "As", "As", "Al", "Al", "Al", "Al", "Al", "Al", "As", "As", "As", "As", "As", "As", "Ga", "Ga", "Ga", "Ga", "Ga", "Ga", "As", "As", "As", "As", "As", "As", "Al", "Al", "Al", "Al", "Al", "Al", "As", "As", "As", "As", "As", "As", "Ga", "Ga", "Ga", "Ga", "Ga", "Ga", "As", "As", "As", "As", "As", "As", "Al", "Al", "Al", "Al", "Al", "Al", "As", "As", "As", "As", "As", "As", "Ga", "Ga", "Ga", "Ga", "Ga", "Ga", "As", "As", "As", "As", "As", "As", "As", "Ta", "Ta", "Ta", "Ta", "Ni", "Ni", "Ni", "Ni", "Ta", "Ta", "Ta", "Ta", "Ta", "Ta", "Ta", "Ta", "Ni", "Ni", "Ni", "Ni", "Ta", "Ta", "Ta", "Ta", "Ta", "Ta", "Ta", "Ta", "Ni", "Ni", "Ni", "Ni", "Ta", "Ta", "Ta", "Ta", "Ta", "Ta", "Ta", "Ta", "Ni", "Ni", "Ni", "Ni", "Ta", "Ta", "Ta", "Ta", "Ta", "Ta", "Ta", "Ta", "Ni", "Ni", "Ni", "Ni", "Ta", "Ta", "Ta", "Ta", "Ta", "Ta", "Ta", "Ta", "Ni", "Ni", "Ni", "Ni", "Ta", "Ta", "Ta", "Ta"], "cartesian_positions_angstrom": [[4.83, 6.173, -15.197], [0.843, 9.162, -15.155], [0.84, 3.167, -15.171], [4.852, 0.139, -15.134], [6.41, 2.17, -14.867], [2.412, 11.236, -14.841], [6.418, 8.208, -14.819], [2.383, 5.203, -14.828], [7.99, 6.179, -14.648], [3.918, 3.129, -14.639], [7.956, 0.109, -14.625], [3.922, 9.188, -14.626], [6.319, 4.226, -13.428], [2.321, 1.249, -13.271], [2.412, 7.208, -13.276], [6.348, 10.241, -13.247], [8.003, 2.132, -12.971], [3.934, 5.242, -12.912], [7.971, 8.218, -12.833], [4.001, 11.251, -12.813], [5.546, 7.15, -12.588], [1.541, 10.296, -12.64], [5.58, 1.276, -12.523], [1.499, 4.138, -12.46], [7.829, 6.01, -12.035], [4.035, 9.061, -11.991], [3.912, 3.14, -11.965], [7.848, 12.056, -11.939], [7.07, 3.33, -11.168], [2.739, 0.045, -10.969], [1.42, 8.214, -10.95], [6.867, 8.982, -10.71], [5.296, 11.193, -10.642], [2.064, 5.707, -10.204], [1.89, 2.43, -10.157], [6.126, 6.399, -9.904], [5.954, 1.669, -9.684], [2.009, 10.175, -9.542], [4.032, 6.018, -8.642], [0.116, 5.962, -8.55], [4.196, 10.113, -8.525], [7.878, 10.006, -8.492], [3.872, 2.144, -8.498], [0.06, 1.882, -8.471], [4.106, 8.014, -7.16], [8.015, 3.964, -7.116], [0.076, 7.968, -7.102], [3.945, 0.083, -7.109], [4.022, 4.096, -7.068], [7.985, 12.0, -7.015], [5.956, 0.02, -5.658], [6.03, 4.019, -5.666], [6.076, 8.011, -5.684], [1.984, -0.022, -5.642], [1.993, 4.026, -5.67], [2.087, 8.036, -5.696], [6.022, 10.037, -4.256], [6.022, 2.007, -4.256], [6.022, 6.022, -4.256], [2.007, 10.037, -4.256], [2.007, 2.007, -4.256], [2.007, 6.022, -4.256], [0.0, 10.037, -2.844], [0.0, 2.007, -2.844], [0.0, 6.022, -2.844], [4.015, 10.037, -2.844], [4.015, 2.007, -2.844], [4.015, 6.022, -2.844], [0.0, 0.0, -1.422], [8.029, 4.015, -1.422], [8.029, 8.029, -1.422], [4.015, 12.044, -1.422], [4.015, 4.015, -1.422], [4.015, 8.029, -1.422], [6.022, 0.0, 0.0], [6.022, 4.015, 0.0], [6.022, 8.029, 0.0], [2.007, 0.0, 0.0], [2.007, 4.015, 0.0], [2.007, 8.029, 0.0], [6.022, 10.037, 1.411], [6.022, 2.007, 1.411], [6.022, 6.022, 1.411], [2.007, 10.037, 1.411], [2.007, 2.007, 1.411], [2.007, 6.022, 1.411], [0.0, 10.037, 2.822], [0.0, 2.007, 2.822], [0.0, 6.022, 2.822], [4.015, 10.037, 2.822], [4.015, 2.007, 2.822], [4.015, 6.022, 2.822], [0.0, 0.0, 4.245], [8.029, 4.015, 4.245], [8.029, 8.029, 4.245], [4.015, 12.044, 4.245], [4.015, 4.015, 4.245], [4.015, 8.029, 4.245], [6.036, -0.035, 5.665], [6.029, 4.069, 5.675], [6.014, 7.997, 5.689], [1.996, -0.012, 5.623], [1.989, 4.044, 5.691], [2.016, 8.006, 5.662], [6.032, 2.026, 6.989], [1.972, 1.981, 7.015], [1.986, 10.036, 7.028], [6.108, 9.994, 7.106], [2.001, 6.045, 7.152], [5.994, 6.03, 7.193], [4.009, 2.052, 8.346], [4.006, 10.046, 8.397], [8.0, 1.88, 8.445], [0.084, 9.81, 8.529], [3.966, 6.03, 8.655], [8.031, 6.104, 8.654], [4.039, 0.055, 9.755], [0.076, 3.934, 9.758], [7.919, 11.858, 9.855], [3.801, 8.158, 10.004], [3.923, 3.899, 9.979], [0.009, 7.844, 10.577], [6.053, 9.546, 11.109], [2.02, 0.536, 11.101], [6.101, 3.58, 11.173], [1.552, 3.79, 11.876], [5.463, 0.581, 11.869], [1.544, 9.642, 11.948], [5.418, 6.618, 12.016], [7.841, 11.522, 12.561], [3.781, 2.563, 12.588], [7.72, 5.502, 12.673], [3.831, 8.566, 12.629], [1.313, 7.494, 12.856], [1.309, 1.665, 12.962], [5.345, 10.605, 13.045], [5.282, 4.582, 13.103], [6.972, 8.491, 13.328], [2.922, 5.544, 13.431], [6.94, 2.483, 13.381], [2.967, 11.531, 13.318], [1.326, 3.604, 14.642], [1.355, 9.626, 14.64], [5.358, 0.6, 14.638], [5.384, 6.627, 14.713], [2.917, 1.537, 14.864], [2.898, 7.558, 14.867], [6.941, 10.556, 14.88], [6.92, 4.544, 14.919], [0.466, 0.563, 15.164], [0.459, 6.584, 15.176], [4.441, 3.567, 15.232], [4.482, 9.59, 15.233], [2.886, 11.517, 16.456], [6.923, 8.505, 16.469], [2.859, 5.489, 16.472], [6.89, 2.463, 16.456], [4.422, 1.529, 16.831], [0.426, 10.578, 16.827], [4.418, 7.563, 16.849], [0.403, 4.544, 16.84], [1.979, 2.469, 17.177], [6.011, 11.49, 17.178], [1.989, 8.481, 17.191], [6.008, 5.464, 17.214], [4.378, 9.627, 18.414], [0.366, 6.599, 18.402], [4.363, 3.588, 18.398], [0.364, 0.584, 18.394], [5.941, 1.52, 18.732], [1.93, 10.554, 18.736], [5.943, 7.551, 18.737], [1.92, 4.535, 18.741], [3.485, 0.569, 19.087], [7.505, 9.61, 19.088], [3.481, 6.596, 19.09], [7.496, 3.576, 19.086], [5.894, 11.498, 20.312], [1.874, 8.49, 20.321], [5.889, 5.483, 20.309], [1.873, 2.461, 20.308], [7.448, 1.515, 20.661], [3.435, 10.547, 20.673], [7.447, 7.543, 20.667], [3.431, 4.528, 20.657], [4.996, 2.46, 20.978], [0.991, 11.497, 20.989], [5.005, 8.481, 20.998], [0.978, 5.471, 20.996], [7.4, 9.632, 22.204], [3.36, 6.614, 22.194], [7.372, 3.598, 22.202], [3.384, 0.587, 22.204], [0.932, 1.496, 22.562], [4.955, 10.534, 22.574], [0.933, 7.537, 22.577], [4.942, 4.513, 22.553], [6.493, 0.572, 22.942], [2.473, 9.603, 22.958], [6.48, 6.584, 22.934], [2.454, 3.576, 22.917]]}}], "notes_on_the_results": {"notes": ["in cells 1 and 2 the two interfaces together are rich in the semiconductor's anions, as the search could choose among a face's endings and add atoms; a real contact with fewer to draw on could have another barrier", "the search could add or remove atoms at the chemical potentials given, as if from a reservoir, and the interface energy includes what that gained; had the two crystals been their only source, with pure elements left over or the alloy's proportions shifted, the same cells would give 1.09 J/m², or less if those elements reacted in turn", "along (001) this ordered alloy is a stack of pure planes, and the search tried only three of each face's four endings, so which parent compound's layer meets the contact, and a surplus of up to a plane, may come from that limit or from only a slight preference"]}, "run_times": ["structure search with the learned potential PET-MAD, 3 runs (150 to 201 atoms): 708 to 1,075 s each on 16 vCPUs (AMD EPYC).", "r²SCAN relaxation in our DFT code (150 atoms): 546 s on 16 vCPUs (Intel Xeon).", "r²SCAN single point in our DFT code (150 atoms): 343 s on 60 vCPUs (AMD EPYC).", "r²SCAN relaxation in our DFT code (201 atoms): 260 s on 60 vCPUs (AMD EPYC).", "r²SCAN single point in our DFT code (201 atoms): 216 s on 60 vCPUs (AMD EPYC)."]}